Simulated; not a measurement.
{"formula": "Y2Ta4Al3C3", "space_group": "C2/c", "property": "relaxed structure and formation energy", "method": {"name": "r²SCAN", "program": "dft", "known_error": "On alloys and other crystals with few anions or none in our tests, it missed measured formation enthalpies by 0.05 eV per atom and volumes by 1.5% on average. Its competing phases and elements may have used any of our builds. Put on one zero, their energies agreed within 0.13 meV per atom in nine of ten, but about one magnetic run in fifty ended in another state."}, "notes": ["A learned potential took the relaxation's first steps, and DFT finished it. No distortion of lower symmetry was looked for, except any that an order of spins or orbitals brings, so the crystal may be unstable against one.", "The values with spin–orbit coupling rest on a further run, with no atom moved and the spins started along c. All the others leave it out.", "The hull is built from a list of measured and predicted phases of these elements, in the same method. Most of those were relaxed by a learned potential and then loosely by DFT, which in a few left the potential's cell as it was.", "In our tests the cohesive energies of 22 transition metals missed by 0.4 eV per atom on average, and a compound carries its elements' errors in proportion.", "The states at the Fermi level are averaged over about 0.1 eV.", "A label such as Ta1 counts that element's sites, in the structure's order.", "The formation energy is relative to hcp Y (ferromagnetic in r²SCAN, unlike the real metal; the moments lower that metal by about 40 meV per Y atom), bcc Ta, fcc Al and graphite.", "Our list of phases has no other structure of this formula, so none was compared."], "caution": "Some of these results are doubtful; see the notes after them.", "structure": {"cell": {"a": 9.733, "b": 5.607, "c": 14.44, "beta": 103.37}, "sites": [["Y", "8f", 0.0406, 0.0803, 0.8846], ["Ta", "8f", 0.1106, 0.4042, 0.0791], ["Ta", "8f", 0.2295, 0.4222, 0.4209], ["Al", "4e", 0, 0.425, 0.25], ["Al", "8f", 0.2463, 0.1599, 0.2518], ["C", "4c", 0.25, 0.25, 0], ["C", "8f", 0.0868, 0.2611, 0.4998]], "relaxed_in": "r²SCAN", "before_relaxation": {"source": "a calculated one from the Open Quantum Materials Database", "space_group": "C2/c", "cell": {"a": 9.758, "b": 5.622, "c": 14.489, "beta": 103.31}, "sites": [["Y", "8f", 0.0413, 0.0806, 0.8852], ["Ta", "8f", 0.1106, 0.404, 0.0796], ["Ta", "8f", 0.2294, 0.4224, 0.4205], ["Al", "4e", 0, 0.4257, 0.25], ["Al", "8f", 0.2455, 0.1587, 0.2521], ["C", "4c", 0.25, 0.25, 0], ["C", "8f", 0.0868, 0.2607, 0.4998]]}}, "values": {"formation_energy_eV_per_atom": -0.655, "energy_above_hull_meV_per_atom": 0, "cohesive_energy_eV_per_atom": 6.8, "band_gap_eV": 0.0, "states_at_fermi_level_per_eV_per_atom": 0.43, "unenhanced_sommerfeld_coefficient_mJ_per_K2_per_mol_of_atoms": 1.0, "density_g_per_cm3": 8.83, "volume_Å3_per_atom": 15.97, "magnetic_order": "ferromagnetic", "kind_of_order_is_decided_in_this_method": false, "net_moment_μB_per_formula_unit": 0.73, "formation_energy_with_spin_orbit_eV_per_atom": -0.657, "band_gap_with_spin_orbit_eV": 0.0, "states_at_fermi_level_with_spin_orbit_per_eV_per_atom": 0.44, "dimensions_of_bonding": 3, "is_polar": false, "nearest_neighbours_Å": {"Ta–C": 2.15, "Y–C": 2.5, "Al–Al": 2.8}, "neighbours": {"Y": "3 C (1 at 2.50 and 2 at 2.51 Å), 8 Ta at 3.19 to 3.34 Å and 6 Al at 3.31 to 3.49 Å", "Ta1 and Ta2": "3 C at 2.15 to 2.18 Å, 3 Al at 2.88 to 2.92 Å, 5 Ta at 2.95 to 3.31 Å and 4 Y at 3.19 to 3.34 Å", "Al1 and Al2": "4 Al at 2.80 to 2.82 Å, 4 Ta at 2.88 to 2.92 Å and 4 Y at 3.31 to 3.49 Å", "C1 and C2": "4 Ta at 2.15 to 2.18 Å and 2 Y at 2.50 to 2.51 Å [CTa₄Y₂ octahedron, angles 85 to 100°]"}, "shortest_distances_of_other_pairs_Å": {"Y–Y": 3.71}, "lowest_mixture_of_other_formulas": [{"formula": "Ta4C3", "space_group": "R-3m", "share_of_atoms": 0.467, "formation_energy_eV_per_atom": -0.715, "structure_is_from": "our own calculations"}, {"formula": "YAl2", "space_group": "Fd-3m", "share_of_atoms": 0.35, "formation_energy_eV_per_atom": -0.581, "structure_is_from": "the Materials Project"}, {"formula": "Ta2C", "space_group": "P-3m1", "share_of_atoms": 0.1, "formation_energy_eV_per_atom": -0.698, "structure_is_from": "the Materials Project"}, {"formula": "Y3AlC", "space_group": "Pm-3m", "share_of_atoms": 0.083, "formation_energy_eV_per_atom": -0.534, "structure_is_from": "the Materials Project"}], "energy_above_that_mixture_meV_per_atom": -3}, "notes_on_the_results": {"notes": ["Through its 3 C, Y shares edges with 1 Y and 2 Ta, and corners with 1 Y (Y–C–Y 180°) and 8 Ta. Through its 3 C, each Ta shares edges with 1 Y and 2 Ta, and corners with 4 Y and 5 Ta (Ta–C–Ta 93 to 180°). That count leaves out Al.", "The relaxed crystal is itself among the listed phases, one from OQMD.", "The magnetic order is undecided, since a rougher run with opposed spins, which are slight within the atomic spheres, ended near or below parallel spins and wasn't followed up. DFT often gives a metal weak moments that the real one lacks, so this one's may not be real."]}, "run_times": {"relaxation_and_ground_state": ["The learned potential PET-MAD, first guess at the structure, which DFT may not use (24 atoms): 17 s on 4 vCPUs (AMD EPYC).", "r²SCAN single point (24 atoms, 24 k-points, spin-polarised): 21 s on 4 vCPUs (AMD EPYC).", "r²SCAN single point, 11 runs: from 10 s (24 atoms, 98 k-points, light settings) to 44 s (24 atoms, 98 k-points, spin-polarised, light settings) on 16 vCPUs (AMD EPYC), summing to 4.9 min.", "r²SCAN relaxation, 2 runs (24 atoms): 19 s (120 k-points, 4 steps) and 35 s (96 k-points, spin-polarised, 5 steps) on 16 vCPUs (AMD EPYC).", "r²SCAN single point with band energies (24 atoms, 243 k-points, bands at 164 k-points, spin-polarised): 81 s on 16 vCPUs (AMD EPYC).", "r²SCAN single point with density of states (24 atoms, 50 k-points, 400-point k-mesh for the density of states, spin-polarised): 32 s on 16 vCPUs (AMD EPYC).", "r²SCAN+SOC single point with density of states (24 atoms, 50 k-points, 400-point k-mesh for the density of states): 1.7 min on 16 vCPUs (AMD EPYC).", "Together these used 2.6 vCPU-hours."]}}